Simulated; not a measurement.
{"formula": "NiPtSbO6", "space_group": "P4_2nm", "property": "plasma frequency and Fermi velocity", "method": {"name": "r²SCAN+U (U = 2.4 eV on Ni)", "program": "The DFT code and BoltzTraP2 26.3.1", "known_error": "In our tests on 28 metals, its plasma frequencies missed the measured ones by 13% in the median and were mostly too high, most of all in the magnets Fe and FeSn, at 1.7 and 2.6 times the measured."}, "notes": ["BoltzTraP2 interpolated the bands from 256 irreducible k-points. The sums over the Fermi surface are at 300 K, without spin–orbit coupling. The plasma frequency is Drude's, unscreened. All electrons are taken to have one mean free path λ, which isn't calculated. Correlations that make electrons heavier are left out.", "These figures depend on the U, and this method can leave a real Mott insulator metallic.", "These are the figures of the magnetic order that is given, and can change much with that order.", "The remaining notes are on the crystal's structure and ground state.", "r²SCAN+U can choose the wrong magnetic order, or give one to a crystal that really has none."], "caution": "Some of these results are doubtful; see the notes after them.", "values": {"plasma_frequency_eV": 0.59, "rms_fermi_velocity_1e5_m_per_s": 0.92, "resistivity_times_mean_free_path_1e-16_ohm_m2": 141, "lowest_plasma_frequency_eV": 0.51, "highest_plasma_frequency_eV": 0.62, "resistivity_times_mean_free_path_along_best_axis_1e-16_ohm_m2": 129, "resistivity_times_mean_free_path_along_worst_axis_1e-16_ohm_m2": 174, "spin_polarisation_of_current_percent": -97}, "structure": {"cell": {"a": 4.59, "c": 9.316}, "sites": [["Ni", "2a", 0, 0, 0], ["Pt", "2a", 0, 0, 0.3346], ["Sb", "2a", 0, 0, 0.6686], ["O", "4c", 0.1913, 0.1913, 0.5005], ["O", "4c", 0.1936, 0.1936, 0.1694], ["O", "4c", 0.198, 0.198, 0.8333]], "relaxed_in": "r²SCAN+U (U = 2.4 eV on Ni)", "starting_structure": "a calculated one from the Alexandria database"}, "ground_state": {"method": "r²SCAN+U", "program": "dft", "energy_above_hull_meV_per_atom": 30, "magnetic_order": "ferromagnetic"}, "notes_on_the_results": {"notes": ["The plasma frequency is 0.62 eV in the ab plane and 0.51 along c, with a root mean square of 0.59.", "The resistivity times λ is 129 × 10⁻¹⁶ Ω m² in the ab plane and 174 along c, with a harmonic mean of 141.", "The mean plasma frequency is 0.07 eV for the majority spin and 0.58 eV for the minority spin, which add in squares. In these sums the two spins have 0.00 and 0.17 states per eV and atom. With one relaxation time, the current's spin polarisation is 97%, in favour of the minority spin.", "In this method it has few carriers, whose number rests on a slight overlap of the bands, so these figures are only rough.", "The remaining notes are on the crystal's structure and ground state.", "The crystal comes out as a metal with its U, which suits insulators: a U favours moments, and an order of charges or orbitals that would open a gap can be missed."]}, "run_times": {"this_property": ["r²SCAN+U single point with band energies, 5 runs (18 atoms, 486 k-points, spin-polarised): from 30 s (bands at 108 k-points) to 80 s (bands at 256 k-points) on 16 vCPUs (AMD EPYC), summing to 5.0 min.", "BoltzTraP2, band interpolation and Boltzmann transport, 3 runs (18 atoms, 9 bands): from 3 s (50 irreducible k-points) to 4 s (256 irreducible k-points) on 4 vCPUs (Intel Xeon), summing to 10 s.", "Together these used 81 vCPU-minutes."]}}